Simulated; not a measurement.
{"formula": "ZrCu2", "space_group": "P6/mmm", "property": "Bader charges", "method": {"name": "r²SCAN, with Bader's analysis of the density", "program": "our DFT code", "known_error": "In our tests on over 100 crystals, our DFT code's and VASP's mean charges of an element differed by 0.01 e in the median, and by about 0.3 e at most, in perchlorates, where our DFT code's match a calculation with all the electrons."}, "notes": ["A Bader charge is not an oxidation state: in a salt it's usually smaller, and in an alloy it also counts how the atoms share the space.", "Our own script averages the atoms' charges, and gives any maximum of the density on a bond between two like atoms of a non-metal or metalloid to those atoms.", "Electrons between the atoms, as in an electride, count as an atom's unless the density has a maximum there."], "structure": {"cell": {"a": 4.262, "c": 2.885}, "sites": [["Zr", "1a", 0, 0, 0], ["Cu", "2d", "1/3", "2/3", 0.5]], "relaxed_in": "r²SCAN", "starting_structure": "a calculated one from the Alexandria database"}, "values": {"mean_charges_e": {"Zr": 1.35, "Cu": -0.68}, "mean_basin_volumes_Å3": {"Zr": 14.4, "Cu": 15.5}}, "ground_state": {"method": "r²SCAN", "program": "our DFT code", "energy_above_hull_meV_per_atom": 22, "magnetic_order": "none"}, "run_times": {"this_property": ["Our DFT code, r²SCAN single point with Bader charges (3 atoms, 5,888 k-points): 14 s on 4 vCPUs (AMD EPYC)."]}}